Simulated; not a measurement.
{"formula": "KFeCrS3", "space_group": "P2_1/m", "property": "Bader charges", "method": {"name": "r²SCAN, with Bader's analysis of the density", "program": "our DFT code", "known_error": "In our tests on over 100 crystals, our DFT code's and VASP's mean charges of an element differed by 0.01 e in the median, and by about 0.3 e at most, in perchlorates, where our DFT code's match a calculation with all the electrons."}, "notes": ["Sites are numbered by element in the order of the structure's list, and are given only where an element's atoms differ by 0.05 e or more.", "A Bader charge is not an oxidation state: in a salt it's usually smaller, and in an alloy it also counts how the atoms share the space.", "Our own script averages the atoms' charges, and gives any maximum of the density on a bond between two like atoms of a non-metal or metalloid to those atoms.", "Electrons between the atoms, as in an electride, count as an atom's unless the density has a maximum there.", "The remaining notes are on the crystal's structure and ground state.", "r²SCAN can give a metal moments that are too large, or that the real one lacks, and can choose the wrong order."], "caution": "The crystal's structure or ground state is in some doubt; see the notes after the results.", "structure": {"cell": {"a": 8.231, "b": 3.627, "c": 9.086, "beta": 112.68}, "sites": [["K", "2e", 0.2263, 0.25, 0.2437], ["Fe", "2e", 0.0846, 0.25, 0.5999], ["Cr", "2e", 0.6698, 0.25, 0.1478], ["S", "2e", 0.1293, 0.25, 0.8596], ["S", "2e", 0.5288, 0.25, 0.8649], ["S", "2e", 0.7663, 0.25, 0.4473]], "relaxed_in": "r²SCAN", "starting_structure": "a calculated one from the Alexandria database"}, "values": {"mean_charges_e": {"K": 0.83, "Fe": 0.89, "Cr": 1.39, "S": -1.04}, "charges_of_unlike_sites_e": {"S1": -1.08, "S2": -0.97, "S3": -1.07}, "mean_basin_volumes_Å3": {"K": 20.9, "Fe": 11.6, "Cr": 9.8, "S": 27.3}}, "ground_state": {"method": "r²SCAN", "program": "our DFT code", "energy_above_hull_meV_per_atom": 12, "magnetic_order": "ferrimagnetic", "kind_of_order_is_decided_in_this_method": false}, "notes_on_the_results": {"notes": ["The remaining notes are on the crystal's structure and ground state.", "The magnetic order is undecided, since the lowest states are too close to rank with confidence.", "The ground state's bands, in r²SCAN, touch or overlap only slightly, and that functional can close a real gap."]}, "run_times": {"this_property": ["Our DFT code, r²SCAN single point with Bader charges (12 atoms, 350 k-points, spin-polarised): 69 s on 16 vCPUs (Intel Xeon)."]}}